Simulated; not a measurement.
{"formula": "FeI2", "space_group": "C2/m", "property": "the band gap in LAK, TASK, mTASK or HLE17, semilocal stand-ins for a hybrid", "method": {"name": "a meta-GGA made for gaps, starting from the crystal as relaxed in r²SCAN+U+rVV10 (U = 2.5 eV on Fe)", "program": "VASP 6.6.1", "settings": {"functional": "mTASK"}, "run_in": "mTASK", "in_general": "Each meta-GGA is self-consistent on the ground state's structure and magnetic order, without spin–orbit coupling. In our tests against measured gaps, mean errors for s–p semiconductors and wide-gap insulators were: TASK +0.1 and −0.5 eV, mTASK +0.4 and +0.5, LAK −0.2 and −2.4, HLE17 −0.3 and −1.7, and r²SCAN −0.6 and −2.5. All were low for oxides with empty d shells, and TASK averaged −0.7 in oxides and fluorides. VASP gives the levels, and our own scripts find the band edges. Any check in GPAW calls Libxc through a wrapper of our own for LAK and HLE17, and makes some of its PAW files afresh."}, "structure": {"cell": {"a": 7.097, "b": 4.024, "c": 6.782, "beta": 90.2}, "sites": [["Fe", "2a", 0, 0, 0], ["I", "4i", 0.3333, 0, 0.7599]], "relaxed_in": "r²SCAN+U+rVV10 (U = 2.5 eV on Fe)", "starting_structure": "a calculated one from the Materials Project"}, "values": {"band_gap_in_mTASK_in_eV": 1.56, "excess_of_the_least_direct_gap_over_the_band_gap_in_mTASK_in_eV": 0.04}, "notes_on_the_results": {"notes": ["Band gap in mTASK, by VASP, on the structure and in the magnetic order that r²SCAN+U+rVV10 gave: 1.56 eV, indirect. The least direct gap is 1.60 eV. That is in the zone of the magnetic cell, which is twice as large as the crystal's primitive cell and folds its bands. It has no U, but was started by a run in r²SCAN with one, in the ground state's filling of the d orbitals, and kept that filling.", "Band gap in r²SCAN+U+rVV10 itself, by our DFT code in the ground state: 1.92 eV, indirect.", "Moments within atomic spheres in mTASK: Fe 3.74 μB (r²SCAN+U+rVV10 has 3.65)."]}, "run_times": {"this_calculation": ["VASP, mTASK ground state and band-edge search, including its r²SCAN+U start (6 atoms, 48 k-points, spin-polarised): 12 min on 16 vCPUs (AMD EPYC)."]}}